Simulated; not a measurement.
{"material": "ZrO2, as a (101) film at +2% biaxial strain", "series": ["ZrO2, in a cell of 32 formula units, as a film at +2% strain: the film's plane changes", "Fluorite oxides, in a cell of 32 formula units, as a (101) film at +2% strain: the host changes", "ZrO2, in a cell of 32 formula units, as a (101) film: the strain changes"], "method": "Plane-wave PAW DFT in our DFT code, with static nuclei, in a neutral periodic cell of 32 formula units, Zr32O64. Structures were searched with the learned potential PET-MAD, which also proposed the steps, and relaxed on r²SCAN+rVV10's forces at the k-point (¼, ¼, ¼). Values in r²SCAN, PBEsol and LDA are each relaxed again in that functional, on its own lattice, and HSE06's are single points on the r²SCAN+rVV10 structures. Energies, gaps and charges are taken on four k-points that include Γ, after a search for lower electronic states, which also tries spin in the main method, and in the others if the gap is narrow. A gap is between the last filled and the first empty level there, a defect's included. The smooth cutoff is centred at 570 eV, or 510 eV in HSE06. The film is a bulk cell with no surfaces, whose plane is held at this strain from the same composition's stress-free polar phase (positive is tensile). It can stretch and shear out of that plane. The polar phase's long axis is a, its polar and spacer layers alternate along b, and its polar axis is c. Space groups are those of the pure oxides. The starting state was tested for a plateau by relaxing its atoms further, towards 0.001 eV/Å, and then its cell if they moved, and any fall of over 0.5 meV per formula unit was kept. The reversed states and any minimum on a route weren't tested so. Coordinations are Hoppe's effective ones, with their weighted bond lengths. Uniform reversal is a climbing elastic band on which the rows of anions along c are held in step, as is the ions' net shift along a and b. The atoms are otherwise free. A barrier is its top over the starting state. That top wasn't tested for a second unstable direction, so a lower way may lie beside it. The polarisation is half the charge that a reversal moves along c, by Berry phases. Those phases, and the images' and the reversed state's energies, are at (¼, ¼, ¼). The steepest slope is the field along c at which the band's own path would run downhill throughout. Nothing is relaxed in a field, so it only estimates the intrinsic coercive field. Real films switch by nuclei and moving walls, at lower fields. The free path holds no atoms, and its barrier depends on the cell's size. It was searched with PET-MAD, on which its way between the saddles rests. The other methods have only the saddle that is highest in the main one.", "known_errors": ["The checks against measurements give mean differences, for r²SCAN+rVV10 unless another method is named. Our marks were set beforehand. A value's is in brackets, and changes between compositions or stresses have to be within 50% of their size, with 80% going the right way.", "The polarisation by the tetragonal route, against spontaneous ones inferred from Y-doped HfO2 films: 12% off on 3 values (mark 20%). This met our marks.", "That polarisation, against √3 times the remanent one of (111) HfO2 films with Ce, Y or Zr: 2.1 times as large on 5 values (mark 20%); the changes are 46% off; 2 of 2 go the right way. This missed our marks. A remanent value counts only the part of a film that is polar and switches.", "The steepest slope of a uniform reversal's energy against its polarisation, on the route where it's least, against the coercive fields along c of (111) HfO2 films with Ce, Y or Zr: 7.7 times as large on 5 values (mark 50%). This missed our marks. Films switch by nuclei and moving walls.", "Barriers have no measured values. Other dopants weren't checked, nor the effects of vacancies or strain.", "VASP's r²SCAN+rVV10 differs by 4% on 22 barriers (of 74 meV per formula unit on average).", "In undoped crystals, on 24 barriers (of 106 meV per formula unit on average), the differences from the RPA are 5% for r²SCAN+rVV10, 7% for r²SCAN, 5% for PBEsol, 9% for LDA and 12% for HSE06.", "The free path is searched twice, the second time harder, and the lower sound one is kept. ", "Our DFT code warns that the Berry phases' mesh is coarse, but 2×2×4 k-points changed 15 polarisations by 0.3% at most.", "Another quasi-random arrangement of the dopants changed 48 uniform barriers by 11% on average, and 37 meV per formula unit at most."], "starting_state": {"r²SCAN+rVV10": {"a_b_c_A": [5.282, 5.162, 5.091], "angles_deg": [90.0, 92.1, 90.0], "volume_per_cation_site_A3": 34.68, "by_element": {"Zr": {"coordination": 6.7, "bond_A": 2.156, "bader_charge_e": 2.69}, "O": {"coordination": 3.4, "bond_A": 2.156, "bader_charge_e": -1.35}}, "mean_anion_shifts_from_fluorite_A": {"tetragonal_along_a": 0.363, "polar_along_c": 0.264, "antipolar_along_c": 0.255}, "mean_stress_in_the_plane_GPa": 6.6}, "gap_eV": {"r²SCAN+rVV10": 4.34, "HSE06": 5.48}}, "uniform_reversal": {"by the tetragonal structure": {"motion": "The threefold oxygens go back through their fluorite sites, and the same layers end polar.", "barrier_meV_per_formula_unit": {"r²SCAN+rVV10": 26.4, "r²SCAN": 24.0, "PBEsol": 26.1, "LDA": 25.4, "HSE06": 23.8}, "polarisation_uC_per_cm2": {"r²SCAN+rVV10": 47.4, "r²SCAN": 44.8, "PBEsol": 48.3, "LDA": 50.8}, "steepest_slope_as_a_field_there_and_back_MV_per_cm": {"r²SCAN+rVV10": [7.6, 7.6], "r²SCAN": [7.4, 6.2], "PBEsol": [7.5, 7.5], "LDA": [7.8, 7.8]}, "reversed_state's_energy_meV_per_formula_unit": {"r²SCAN+rVV10": 0.0, "r²SCAN": 0.0, "PBEsol": 0.0, "LDA": 0.0}, "r²SCAN+rVV10": {"tetragonal_minimum": "yes", "polarisation_normal_to_the_film_uC_per_cm2": 33.5, "anions'_mean_travel_against_the_cations_A": 0.528, "effective_charge_of_an_anion_over_that_travel_e": -1.95, "images": {"charge_switched_uC_per_cm2": [0.0, 6.7, 13.3, 20.4, 26.2, 38.3, 47.6, 56.6, 68.0, 74.5, 81.5, 88.2, 94.9], "energy_meV_per_formula_unit": [0.0, 5.0, 15.6, 24.2, 26.4, 21.2, 16.7, 21.2, 26.3, 24.3, 15.6, 5.0, 0.0], "largest_force_left_eV_per_A": 0.03}}, "top": {"r²SCAN+rVV10": {"a_b_c_A": [5.257, 5.162, 5.087], "angles_deg": [90.0, 92.4, 90.0], "volume_per_cation_site_A3": 34.48, "by_element": {"Zr": {"coordination": 6.2, "bond_A": 2.139, "bader_charge_e": 2.69}, "O": {"coordination": 3.1, "bond_A": 2.14, "bader_charge_e": -1.35}}, "mean_anion_shifts_from_fluorite_A": {"tetragonal_along_a": 0.322, "polar_along_c": 0.112, "antipolar_along_c": 0.103}, "mean_stress_in_the_plane_GPa": 3.5}, "gap_eV": {"r²SCAN+rVV10": 4.55, "HSE06": 5.67}}}, "with the layers changing roles": {"motion": "The spacer layers turn polar as the polar ones turn into spacers. Halfway is the Pbcn structure, or the tetragonal one where the antipolar shift vanishes.", "barrier_meV_per_formula_unit": {"r²SCAN+rVV10": 26.4, "r²SCAN": 24.0, "PBEsol": 26.1, "LDA": 25.4, "HSE06": 24.0}, "polarisation_uC_per_cm2": {"r²SCAN+rVV10": 47.4, "r²SCAN": 44.8, "PBEsol": 48.3, "LDA": 50.8}, "steepest_slope_as_a_field_there_and_back_MV_per_cm": {"r²SCAN+rVV10": [7.4, 7.4], "r²SCAN": [6.7, 6.7], "PBEsol": [7.4, 7.3], "LDA": [7.9, 7.8]}, "reversed_state's_energy_meV_per_formula_unit": {"r²SCAN+rVV10": 0.0, "r²SCAN": 0.0, "PBEsol": 0.0, "LDA": 0.0}, "antipolar_shift_near_halfway_A": {"r²SCAN+rVV10": 0.02, "r²SCAN": 0.02, "PBEsol": 0.02, "LDA": 0.01}, "r²SCAN+rVV10": {"polarisation_normal_to_the_film_uC_per_cm2": 33.5, "anions'_mean_travel_against_the_cations_A": 0.528, "effective_charge_of_an_anion_over_that_travel_e": -1.95, "images": {"charge_switched_uC_per_cm2": [0.0, 8.6, 19.7, 26.7, 36.1, 42.7, 46.0, 52.9, 58.6, 67.9, 74.9, 86.0, 94.9], "energy_meV_per_formula_unit": [0.0, 7.7, 23.5, 26.3, 22.5, 18.7, 17.3, 18.2, 22.2, 26.3, 23.6, 7.9, 0.0], "largest_force_left_eV_per_A": 0.08}}, "top": {"r²SCAN+rVV10": {"a_b_c_A": [5.255, 5.162, 5.087], "angles_deg": [90.0, 92.5, 90.0], "volume_per_cation_site_A3": 34.46, "by_element": {"Zr": {"coordination": 6.2, "bond_A": 2.139, "bader_charge_e": 2.69}, "O": {"coordination": 3.1, "bond_A": 2.14, "bader_charge_e": -1.35}}, "mean_anion_shifts_from_fluorite_A": {"tetragonal_along_a": 0.32, "polar_along_c": 0.11, "antipolar_along_c": 0.1}, "mean_stress_in_the_plane_GPa": 3.6}, "gap_eV": {"r²SCAN+rVV10": 4.54, "HSE06": 5.66}}}, "across the cation planes": {"motion": "The threefold oxygens go on through a plane of cations, by the Pbcm structure. That moves charge the opposite way to the other two routes.", "barrier_meV_per_formula_unit": {"r²SCAN+rVV10": 162.6, "r²SCAN": 175.0, "PBEsol": 165.7, "LDA": 165.1, "HSE06": 196.8}, "polarisation_uC_per_cm2": {"r²SCAN+rVV10": 70.2, "r²SCAN": 72.2, "PBEsol": 69.9, "LDA": 69.3}, "steepest_slope_as_a_field_there_and_back_MV_per_cm": {"r²SCAN+rVV10": [15.8, 15.8], "r²SCAN": [16.5, 16.5], "PBEsol": [16.3, 16.2], "LDA": [16.9, 16.9]}, "reversed_state's_energy_meV_per_formula_unit": {"r²SCAN+rVV10": 0.0, "r²SCAN": 0.0, "PBEsol": 0.0, "LDA": 0.0}, "r²SCAN+rVV10": {"polarisation_normal_to_the_film_uC_per_cm2": 49.6, "anions'_mean_travel_against_the_cations_A": 0.745, "effective_charge_of_an_anion_over_that_travel_e": -2.04, "images": {"charge_switched_uC_per_cm2": [0.0, 9.0, 21.2, 36.5, 53.1, 70.2, 87.3, 103.9, 119.2, 131.3, 140.3], "energy_meV_per_formula_unit": [0.0, 10.1, 43.4, 95.4, 143.1, 162.3, 143.1, 95.3, 43.5, 10.2, 0.0], "largest_force_left_eV_per_A": 0.04}}, "top": {"r²SCAN+rVV10": {"a_b_c_A": [5.296, 5.162, 5.012], "angles_deg": [90.0, 92.8, 90.0], "volume_per_cation_site_A3": 34.21, "by_element": {"Zr": {"coordination": 6.0, "bond_A": 2.143, "bader_charge_e": 2.68}, "O": {"coordination": 3.0, "bond_A": 2.129, "bader_charge_e": -1.34}}, "mean_anion_shifts_from_fluorite_A": {"tetragonal_along_a": 0.357, "polar_along_c": 0.626, "antipolar_along_c": 0.626}, "mean_stress_in_the_plane_GPa": 10.1}, "gap_eV": {"r²SCAN+rVV10": 4.47, "HSE06": 5.43}}}}, "easiest_uniform_route": {"r²SCAN+rVV10": "by the tetragonal structure or with the layers changing roles (within 2 meV)", "r²SCAN": "by the tetragonal structure or with the layers changing roles (within 2 meV)", "PBEsol": "by the tetragonal structure or with the layers changing roles (within 2 meV)", "LDA": "by the tetragonal structure or with the layers changing roles (within 2 meV)", "HSE06": "by the tetragonal structure or with the layers changing roles (within 2 meV)"}, "lowest_free_path_found": {"search": "PET-MAD relaxed 14 paths, towards 3 reversed states. The one that was kept, by its r²SCAN+rVV10 top, began as the route by the tetragonal structure, taken as a moving front. It has 2 high summits in PET-MAD, of which r²SCAN+rVV10 refined 1.", "barrier_meV_per_formula_unit": {"r²SCAN+rVV10": 25.9, "r²SCAN": 23.6, "PBEsol": 25.5, "LDA": 24.5, "HSE06": 23.3}, "note": "Its rows of oxygen are in step at its top, as at a saddle of uniform reversal, though a single atom can lead the motion there.", "r²SCAN+rVV10": {"barrier_eV_per_cell": 0.83, "rows_of_oxygen_at_the_top": {"under a fifth of the way": 0, "on their way": 8, "over four fifths of the way": 0}}, "top": {"r²SCAN+rVV10": {"a_b_c_A": [5.253, 5.162, 5.086], "angles_deg": [90.0, 92.5, 90.0], "volume_per_cation_site_A3": 34.45, "by_element": {"Zr": {"coordination": 6.3, "bond_A": 2.14, "bader_charge_e": 2.69}, "O": {"coordination": 3.2, "bond_A": 2.141, "bader_charge_e": -1.35}}, "mean_anion_shifts_from_fluorite_A": {"tetragonal_along_a": 0.32, "polar_along_c": -0.111, "antipolar_along_c": -0.102}, "mean_stress_in_the_plane_GPa": 3.4}, "gap_eV": {"r²SCAN+rVV10": 4.54, "HSE06": 5.67}}}, "changes": {"from": "ZrO2, as a (101) film at 0% biaxial strain", "the barrier to uniform reversal by the tetragonal structure, in meV per formula unit": {"r²SCAN+rVV10": -17.1, "r²SCAN": -18.0, "PBEsol": -16.6, "LDA": -14.8, "HSE06": -17.7, "methods_agree_on_the_sign": "yes"}, "the barrier to uniform reversal with the layers changing roles, in meV per formula unit": "Not compared, as the two cases' bands pass by different structures halfway.", "the barrier to uniform reversal across the cation planes, in meV per formula unit": {"r²SCAN+rVV10": 27.4, "r²SCAN": 26.6, "PBEsol": 25.1, "LDA": 27.6, "HSE06": 26.5, "methods_agree_on_the_sign": "yes"}, "the barrier on the lowest free path found, in meV per formula unit": {"r²SCAN+rVV10": -17.6, "r²SCAN": -18.4, "PBEsol": -17.2, "LDA": -15.2, "HSE06": -18.0, "methods_agree_on_the_sign": "yes"}, "the polarisation that reverses by the tetragonal structure, in μC/cm²": {"r²SCAN+rVV10": -6.4, "r²SCAN": -6.9, "PBEsol": -6.2, "LDA": -5.6, "methods_agree_on_the_sign": "yes"}, "the polarisation that reverses across the cation planes, in μC/cm²": {"r²SCAN+rVV10": 3.8, "r²SCAN": 4.4, "PBEsol": 3.7, "LDA": 3.2, "methods_agree_on_the_sign": "yes"}}, "r²SCAN+rVV10_structure_at_the_top_by_the_tetragonal_structure": {"cell_A": [[10.511, -0.003, -0.198], [0.0, 10.324, 0.0], [-0.241, -0.003, 10.171]], "fractional_positions": {"Zr": "0.0073 0.0082 0.0082; 0.0073 0.0082 0.5082; 0.9927 0.2529 0.2617; 0.9927 0.2529 0.7617; 0.0073 0.5082 0.0082; 0.0073 0.5082 0.5082; 0.9928 0.7529 0.2617; 0.9928 0.7529 0.7617; 0.2427 0.9972 0.2616; 0.2427 0.9972 0.7616; 0.2573 0.2419 0.0081; 0.2573 0.2419 0.5081; 0.2427 0.4972 0.2616; 0.2427 0.4972 0.7616; 0.2573 0.7419 0.0081; 0.2573 0.7419 0.5081; 0.5073 0.0082 0.0082; 0.5073 0.0082 0.5082; 0.4927 0.2528 0.2617; 0.4927 0.2528 0.7617; 0.5073 0.5082 0.0082; 0.5073 0.5082 0.5082; 0.4928 0.7528 0.2617; 0.4928 0.7528 0.7617; 0.7427 0.9972 0.2616; 0.7427 0.9972 0.7616; 0.7573 0.2419 0.0081; 0.7573 0.2419 0.5081; 0.7427 0.4972 0.2616; 0.7427 0.4972 0.7616; 0.7573 0.7419 0.0081; 0.7573 0.7419 0.5081", "O": "0.1521 0.1305 0.1358; 0.1049 0.1317 0.3858; 0.1521 0.1305 0.6358; 0.1049 0.1317 0.8858; 0.0839 0.3899 0.1565; 0.1592 0.3861 0.4054; 0.0839 0.3899 0.6565; 0.1592 0.3861 0.9054; 0.1521 0.6305 0.1358; 0.1049 0.6317 0.3858; 0.1521 0.6305 0.6358; 0.1049 0.6317 0.8858; 0.0839 0.8899 0.1565; 0.1592 0.8861 0.4054; 0.0839 0.8899 0.6565; 0.1592 0.8861 0.9054; 0.4021 0.1194 0.1359; 0.3549 0.1182 0.3859; 0.4021 0.1194 0.6359; 0.3549 0.1182 0.8859; 0.3339 0.3601 0.1566; 0.4092 0.3638 0.4056; 0.3339 0.3601 0.6566; 0.4092 0.3638 0.9056; 0.4021 0.6194 0.1359; 0.3549 0.6182 0.3859; 0.4021 0.6194 0.6359; 0.3549 0.6182 0.8859; 0.3339 0.8601 0.1566; 0.4092 0.8638 0.4056; 0.3339 0.8601 0.6566; 0.4092 0.8638 0.9056; 0.6521 0.1306 0.1359; 0.6049 0.1317 0.3858; 0.6521 0.1306 0.6359; 0.6049 0.1317 0.8858; 0.5839 0.3899 0.1565; 0.6592 0.3862 0.4055; 0.5839 0.3899 0.6565; 0.6592 0.3862 0.9055; 0.6521 0.6306 0.1359; 0.6049 0.6317 0.3858; 0.6521 0.6306 0.6359; 0.6049 0.6317 0.8858; 0.5839 0.8899 0.1565; 0.6592 0.8862 0.4055; 0.5839 0.8899 0.6565; 0.6592 0.8862 0.9055; 0.9021 0.1195 0.1359; 0.8549 0.1183 0.3859; 0.9021 0.1195 0.6359; 0.8549 0.1183 0.8859; 0.8339 0.3601 0.1566; 0.9092 0.3638 0.4056; 0.8339 0.3601 0.6566; 0.9092 0.3638 0.9056; 0.9021 0.6195 0.1359; 0.8549 0.6183 0.3859; 0.9021 0.6195 0.6359; 0.8549 0.6183 0.8859; 0.8339 0.8601 0.1566; 0.9092 0.8638 0.4056; 0.8339 0.8601 0.6566; 0.9092 0.8638 0.9056"}}, "run_times": ["tighter r²SCAN+rVV10 relaxations of the phases in our DFT code, 6 runs (96 atoms): 42 to 49 s each on 8 vCPUs (AMD EPYC, AMD EPYC 9755).", "one route's r²SCAN+rVV10 relaxations and elastic bands in our DFT code, with starts and steps from PET-MAD, 3 runs (96 atoms): 481 to 1,001 s each on 8 vCPUs (AMD EPYC 9755).", "a search for paths with PET-MAD, and its r²SCAN+rVV10 saddles in our DFT code, 2 runs (96 atoms): 858 to 1,385 s each on 16 vCPUs (AMD EPYC 9755, Intel Xeon Platinum 8259CL).", "r²SCAN+rVV10 single points in our DFT code, with a search for lower electronic states and Bader charges (96 atoms): 1,319 s on 8 vCPUs (AMD EPYC 9755).", "the phases, bands and saddle relaxed again in r²SCAN, in our DFT code, with steps from PET-MAD (96 atoms): 1,474 s on 8 vCPUs (AMD EPYC 9755).", "tighter r²SCAN relaxations of the phases in our DFT code (96 atoms): 187 s on 8 vCPUs (AMD EPYC 9755).", "r²SCAN single points in our DFT code, with a search for lower electronic states (96 atoms): 801 s on 8 vCPUs (AMD EPYC 9755).", "the phases, bands and saddle relaxed again in PBEsol, in our DFT code, with steps from PET-MAD (96 atoms): 1,148 s on 8 vCPUs (AMD EPYC 9755).", "tighter PBEsol relaxations of the phases in our DFT code (96 atoms): 136 s on 8 vCPUs (AMD EPYC 9755).", "PBEsol single points in our DFT code, with a search for lower electronic states (96 atoms): 145 s on 8 vCPUs (AMD EPYC 9755).", "the phases, bands and saddle relaxed again in LDA, in our DFT code, with steps from PET-MAD (96 atoms): 967 s on 8 vCPUs (AMD EPYC 9755).", "tighter LDA relaxations of the phases in our DFT code (96 atoms): 168 s on 8 vCPUs (AMD EPYC 9755).", "LDA single points in our DFT code, with a search for lower electronic states (96 atoms): 181 s on 8 vCPUs (AMD EPYC 9755).", "HSE06 single points in our DFT code, with a search for lower electronic states (96 atoms): 56 s on one H100.", "r²SCAN+rVV10 single points in our DFT code, with a search for lower electronic states and Berry phases (96 atoms): 2,257 s on 8 vCPUs (AMD EPYC 9755).", "r²SCAN single points in our DFT code, with a search for lower electronic states and Berry phases (96 atoms): 1,851 s on 8 vCPUs (AMD EPYC 9755).", "PBEsol single points in our DFT code, with a search for lower electronic states and Berry phases (96 atoms): 473 s on 8 vCPUs (AMD EPYC 9755).", "LDA single points in our DFT code, with a search for lower electronic states and Berry phases (96 atoms): 368 s on 8 vCPUs (AMD EPYC 9755)."]}